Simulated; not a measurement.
{"formula": "RbNaN4", "space_group": "I4_1/amd", "property": "plasma frequency and Fermi velocity", "method": {"name": "r²SCAN", "program": "The DFT code and BoltzTraP2 26.3.1", "known_error": "In our tests on 28 metals, its plasma frequencies missed the measured ones by 13% in the median and were mostly too high, most of all in the magnets Fe and FeSn, at 1.7 and 2.6 times the measured."}, "notes": ["BoltzTraP2 interpolated the bands from 625 irreducible k-points. The sums over the Fermi surface are at 300 K, without spin–orbit coupling. The plasma frequency is Drude's, unscreened. All electrons are taken to have one mean free path λ, which isn't calculated. Correlations that make electrons heavier are left out.", "These are the figures of the magnetic order that is given, and can change much with that order.", "The remaining notes are on the crystal's structure and ground state.", "r²SCAN can give a metal moments that are too large, or that the real one lacks, and can choose the wrong order."], "structure": {"origin_choice": 2, "cell": {"a": 5.987, "c": 11.635}, "sites": [["Rb", "4a", 0, 0.75, 0.125], ["Na", "4b", 0, 0.25, 0.375], ["N", "16h", 0, 0.1522, 0.6154]], "relaxed_in": "r²SCAN", "starting_structure": "a calculated one from the Alexandria database"}, "values": {"plasma_frequency_eV": 2.0, "rms_fermi_velocity_1e5_m_per_s": 2.85, "resistivity_times_mean_free_path_1e-16_ohm_m2": 39.2, "lowest_plasma_frequency_eV": 1.15, "highest_plasma_frequency_eV": 2.31, "resistivity_times_mean_free_path_along_best_axis_1e-16_ohm_m2": 30.0, "resistivity_times_mean_free_path_along_worst_axis_1e-16_ohm_m2": 100.0, "spin_polarisation_of_current_percent": 4}, "ground_state": {"method": "r²SCAN", "program": "dft", "energy_above_hull_meV_per_atom": 25, "magnetic_order": "ferromagnetic", "kind_of_order_is_decided_in_this_method": false}, "notes_on_the_results": {"notes": ["The plasma frequency is 2.31 eV in the ab plane and 1.15 along c, with a root mean square of 2.00.", "The resistivity times λ is 30.0 × 10⁻¹⁶ Ω m² in the ab plane and 100 along c, with a harmonic mean of 39.2.", "The mean plasma frequency is 1.44 eV for the majority spin and 1.38 eV for the minority spin, which add in squares. In these sums the two spins have 0.26 and 0.07 states per eV and atom, with root-mean-square velocities of 2.30 and 4.38 × 10⁵ m/s. With one relaxation time, the current's spin polarisation is 4%, in favour of the majority spin."]}, "run_times": {"this_property": ["r²SCAN single point with band energies, 7 runs (12 atoms, 432 k-points, spin-polarised): from 15 s (bands at 46 k-points) to 44 s (bands at 320 k-points) on 16 vCPUs, summing to 3.3 min.", "BoltzTraP2, band interpolation and Boltzmann transport, 4 runs (12 atoms, 12 bands): from 4 s (46 irreducible k-points) to 6 s (625 irreducible k-points) on 4 vCPUs (Intel Xeon), summing to 18 s.", "Together these used 54 vCPU-minutes."]}}